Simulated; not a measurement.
{"formula": "Ni2IrSn4", "space_group": "C2/m", "property": "electric field gradients and quadrupole couplings", "method": {"name": "r²SCAN", "program": "our DFT code", "known_error": "These runs use's own PAW data, which differ from the ground state's."}, "notes": ["The gradients are for atoms at rest. Vzz is the tensor's principal value of largest size. A coupling is the size of eQVzz/h, for the isotope's tabulated quadrupole moment Q (Stone, IAEA, INDC(NDS)-0833, 2021). A site's number counts its element's sites in the structure's order.", "Spin–orbit coupling is left out, which can move the gradients at and beside Ir and Sn. In our tests it moved some heavy elements' by next to nothing, and Bi's in Bi₂Se₃ by over half."], "caution": "Some of these results are doubtful; see the notes after them.", "values": {"sites": {"Ni": {"Vzz_1e21_V_per_m2": 2.86, "asymmetry": 0.08, "isotope": "61Ni", "quadrupole_coupling_size_MHz": 11.2, "highest_NQR_line_MHz": 5.62}, "Ir": {"Vzz_1e21_V_per_m2": 13.6, "asymmetry": 0.66, "Vzz_axis": "along b", "isotope": "191Ir", "quadrupole_coupling_size_MHz": 269, "highest_NQR_line_MHz": 144}, "Sn1": {"Vzz_1e21_V_per_m2": -19.8, "asymmetry": 0.43}, "Sn2": {"Vzz_1e21_V_per_m2": -10.5, "asymmetry": 0.66}}}, "structure": {"cell": {"a": 12.42, "b": 4.092, "c": 5.299, "beta": 105.16}, "sites": [["Ni", "4i", 0.2195, 0, 0.3372], ["Ir", "2a", 0, 0, 0], ["Sn", "4i", 0.1758, 0, 0.8127], ["Sn", "4i", 0.4251, 0, 0.6764]], "relaxed_in": "r²SCAN", "starting_structure": "a calculated one from the Alexandria database"}, "ground_state": {"method": "r²SCAN", "program": "our DFT code", "energy_above_hull_meV_per_atom": 44, "magnetic_order": "none"}, "notes_on_the_results": {"notes": ["By Löwdin's projections in our DFT code, Ir's d orbitals hold 8.28 electrons, and dxy + dx²−y² − (dxz + dyz)/2 − dz² is −0.04, with z along the axis of Vzz. These counts move charge from anions to cations, so they compare only between sites with like neighbours, and to about 0.03 electron. A positive imbalance makes Vzz more positive, but uneven p orbitals, which aren't counted, often outweigh it.", "The gradient at Ir is less sure than the known error says.", "The gradient at Ni is less sure than the known error says. In our repeats of gradients over 0.3 × 10²¹ V/m² that passed our other checks, our DFT code's and VASP's sizes differed by over a quarter at 17 of 48 sites of Ni, against 4% of the sites of most other elements.", "At Ni, Sn1 and Sn2, a coarser mesh of k-points may change the gradient by up to a quarter, or by 0.04 × 10²¹ V/m² where it is small."]}, "run_times": {"this_property": ["Our DFT code, r²SCAN single point with electric field gradients (7 atoms, 3,120 k-points): 57 s on 16 vCPUs (Intel Xeon).", "Our DFT code, r²SCAN single point with electric field gradients on a coarser k-mesh as a check (7 atoms, 1,500 k-points): 63 s on 4 vCPUs (Intel Xeon).", "Our DFT code, r²SCAN single point (7 atoms, 768 k-points): 20 s on 16 vCPUs (AMD EPYC).", "Together these used 25 vCPU-minutes."]}}